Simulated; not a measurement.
{"property": "adsorption energy beyond DFT", "adsorbate": "CO", "adsorbate_name": "carbon monoxide", "adsorbate_formula": "CO", "surface": "bare C54-TiSi₂(001)", "series": ["Adsorption of light diatomic gases on bare C54-TiSi₂(001), changing the molecule", "Adsorption of CO on bare silicides and aluminides, changing the compound"], "definition": "The energy of the slab with one adsorbate, less those of the relaxed clean slab and the free adsorbate, so that a negative one means binding. It has no zero-point, thermal or spin–orbit term.", "slab": "The slab was cut from the bulk crystal, with 4 atomic layers. The lowest 2 are held at the bulk's places. Its cell has 32 Ti and 64 Si, and one adsorbate on one side, which is 0.64 per nm².", "structures": "A value beyond DFT is from single points on r²SCAN+rVV10's lattice and structures, and not at its own minimum. The structure with the adsorbate is the lowest found in which it stays whole, from poses that learned potentials proposed. Its O is bonded to 1 Ti of the surface; its C is bonded to 2 Si and 1 Ti of the surface.", "methods": {"RPA": "Exact exchange and the RPA's correlation on PBEsol's orbitals, with PAW, cutoffs of 570 eV for the orbitals and 200 eV for the response, and the DFT code's own corrections for that cutoff and for the mesh. It takes the whole slab, without spin, in a cell 22 Å high, with a shifted 2×2 mesh, and the free adsorbate in a box. The slab has Fermi–Dirac smearing of 0.1 eV.", "the functionals": "Plane-wave PAW DFT, with a dipole correction and Gaussian smearing of 0.2 eV, extrapolated to none. r²SCAN+rVV10 relaxed the slabs at a cutoff of 570 eV with a shifted 2×2 mesh, and their energies are single points with a Γ-centred 3×3 mesh. rev-vdW-DF2, vdW-DF2, optB88-vdW and RPBE each relaxed the lowest structure and its references again, with no search of its own (so a looser form may be lower in it) and with the slab scaled to its own lattice, at 510 eV (570 for vdW-DF2 and optB88-vdW). The free adsorbate is in a box, at Γ with 0.01 eV of smearing. The DFT code's cutoffs are the middle of a smooth edge, and its single points have its search for lower electronic states. The slab's runs have no spin."}, "known_errors": {"beyond DFT": "This sort of face and adsorbate is unchecked against measurements. In tests of convergence alone, a finer mesh or a higher response cutoff moved the RPA by 0.01 eV (1%) on average.", "the functionals": "This sort of face wasn't checked against measurements. On others r²SCAN+rVV10 mostly bound small adsorbates too strongly, with mean errors of 23% for atoms, radicals and CO on bare metals, 31% for other molecules there and 41% on bare conducting compounds. Against the RPA on its own structures, on Cu, Ru, Mo and TiN, r²SCAN+rVV10 bound molecules more strongly by 0.42 eV on average (44%, in 38 cases), and atoms and radicals by 0.45 eV (12%, in 17). rev-vdW-DF2 did so by 21% and 13%. In 70 random cases, two searches that were at least as thorough as this one differed by over 0.05 eV in five (by up to 1.2 eV, or about 50%), and in a sixth only one of them found a minimum with the molecule whole. So a lower structure is missed in a few per cent or more. In 25 cases, 1.3 to 2 times the area moved the energy by 0.02 eV on average (1%), and 0.19 at most. On ten metallic faces two more held layers moved CO's and O's energies by 0.06 eV on average (2%), and by 0.13 at most."}, "notes": ["This four-layer slab takes a slight (2×1) distortion, which is calculated and not a measured one.", "The energies here count from a higher, metastable form."], "adsorption_energy_eV": {"RPA": -1.26, "r²SCAN+rVV10": -2.01, "rev-vdW-DF2": -1.91, "optB88-vdW": -1.89, "RPBE": -1.37}, "agreement": "All the methods agree on the sign.", "structure": {"about": "In Å, from the slab's nearest atom, with z along the outward normal.", "cell_ang": [[12.547, 0.0, 0.0], [-1.763, 12.492, 0.0], [0.0, 0.0, 23.0]], "adsorbate": ["C 0.18 1.56 1.07", "O 1.22 1.92 1.80"], "nearest_atoms_of_the_slab": ["Si 0.00 0.00 0.00", "Si -0.94 2.68 0.00", "Ti 1.99 2.19 0.02", "Ti -2.75 0.60 -0.20", "Ti -0.41 1.38 -2.22", "Si 1.02 4.66 -0.14", "Si 2.75 -0.57 -0.07", "Si 4.64 1.42 -0.15", "Si 2.35 0.82 -2.18", "Si 1.42 3.44 -2.22"]}, "run_times": ["the RPA on PBEsol's orbitals, in the DFT code, 2 runs (96 to 98 atoms): 405 to 422 s each on one H200.", "the RPA on PBEsol's orbitals, for the free adsorbate, in the DFT code (2 atoms): 14 s on one H200."]}